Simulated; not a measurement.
{"subject": "anatase TiO₂ with W on 3.12% of the Ti sites (9.1×10²⁰ cm⁻³)", "series": ["Dopants on 3.12% of the Ti sites of anatase TiO₂ (9.1×10²⁰ cm⁻³)", "W on Ti in anatase TiO₂"], "host": {"name": "anatase TiO₂", "space_group": "I4_1/amd", "conventional_vectors_ang": {"a": [3.778, 0.0, 0.0], "b": [0.0, 3.778, 0.0], "c": [0.0, 0.0, 9.58]}, "about": "Its lattice was relaxed beforehand in our DFT code, with r²SCAN.", "conduction_edge_at": "Γ", "valence_edge_at": "0.86 of the way from Γ to X"}, "cell": {"about": "One neutral dopant in a periodic cell with the undoped lattice, so the dopants form an ordered array, all of them substitutional, with no pairs, clusters or compensating defects. It doesn't show whether so much can be dissolved, or how much of it would be active in a real sample. In particular, one neutral dopant can't form a negative DX centre by taking another's electron.", "formula": "Ti31O64W", "nearest_dopants_apart_ang": 10.7, "vectors_ang": [[-7.555, -7.555, 0.0], [7.555, -7.555, 0.0], [0.0, -7.555, 9.58]]}, "structure": {"method": "r²SCAN in VASP 6.6.1 (our patched build), on a k-mesh of 3×3×3, through Γ, with our own optimiser. PBEsol first relaxed 6 starts with no symmetry in a cell of 96 atoms: the dopant on its site, with its neighbours moved out or in, with a bond broken in either of two ways, and shaken. r²SCAN then relaxed the lowest few there, each with the symmetry that it nearly had, and the best once more with no symmetry and a bond stretched. That search was repeated in a cell of 48 atoms, where free electrons cost more, and its best form, if new, was tried too. A form with less symmetry is taken only if it's lower by about 0.03 eV. In r²SCAN, a dopant whose valence differs from the replaced atom's began with a moment, and unless one is given lost it, or was lower without it. A hybrid's own relaxation, which wasn't run, might trap a carrier that this leaves free. On a k-mesh of 4×4×4, shifted off Γ, the best form's forces were large, so it was relaxed again there.", "known_error": "The search can miss a lower form for a dopant with two or more spare electrons. ", "site": "Ti site, beside 6 O", "point_group": "-42m", "keeps_the_site's_symmetry": true, "dopant's_move_ang": 0.0, "bonds_ang": ["O 1.904", "O 1.904", "O 1.904", "O 1.904", "O 1.951", "O 1.951"], "the_replaced_atom's_bonds_ang": ["O 1.932", "O 1.932", "O 1.932", "O 1.932", "O 1.988", "O 1.988"], "atoms_near_the_dopant_ang": ["W 0.000 0.000 0.000", "O 0.000 -1.865 -0.384", "O 1.865 0.000 0.384", "O -1.865 0.000 0.384", "O 0.000 1.865 -0.384", "O 0.000 0.000 -1.951", "O 0.000 0.000 1.951", "Ti -1.948 0.000 2.471", "Ti 0.000 1.948 -2.470", "Ti 0.000 -1.948 -2.470", "Ti 1.947 0.000 2.471", "Ti 0.000 -3.820 0.019", "Ti -3.820 0.000 -0.019", "Ti 3.820 0.000 -0.019", "Ti 0.000 3.820 0.019", "O 1.874 -1.888 2.801", "O 1.888 -1.874 -2.801", "O -1.874 1.888 2.801", "O -1.888 1.874 -2.801", "O -1.889 -1.874 -2.801", "O -1.874 -1.888 2.801", "O 1.888 1.874 -2.801", "O 1.874 1.889 2.801"]}, "lattice_strain": {"method": "r²SCAN in VASP 6.6.1 (our patched build): the doped cell's stress, less the undoped cell's and corrected for the plane waves' cutoff and the forces left on its atoms, over the host's stiffness. This is the strain that would free the cell, to first order, averaged over the dopant's orientations. It includes the free carriers' own effect. The bands below are at the undoped lattice, and the gap's further change is the undoped host's under this strain, in r²SCAN.", "known_error": "Against measured lattices, for 17 dopants in Si, Ge, diamond, GaAs, GaSb and two oxides, the median error in the strain over the dopants' density was 0.25 Å³, or 9%, with every sign right, which passed our check. In those oxides, Nb's in SrTiO₃ was 1% too large, and Sn's in In₂O₃ 37% too small. It has no layered host.", "mean_linear_strain_percent": 0.112, "by_axis_percent": {"across c": 0.355, "along c": -0.375}, "linear_strain_over_the_dopants'_density_ang3": 1.22, "gap's_further_change_eV": -0.033}, "bands": {"method": "Each method is a self-consistent run in VASP 6.6.1 (our patched build) on the structure above, with a Gaussian smearing of 0.08 eV and no spin–orbit coupling. Our own script unfolds its orbitals by projecting them on the host's Bloch states. A doped cell's band edge is where most of the weight of the host's edge state has gone, so the dopant's own states may lie in the gap beyond it. Where the dopant splits degenerate states, an edge or valley is the mean of those that fold onto one k-point of the cell. Changes are from the same cell with no dopant, and an edge's own shift is against the mean potential at the cores of the host's atoms beyond the dopant's neighbours. A share on an atom is that of the weight within all the atoms' spheres. Carriers count as free where over half of their orbital (or 35%, if that gives a whole number of them) lies on the host's few states nearest the edge, or nearly all on its nearest dozen, and the edge itself holds some. Two filled orbitals that share one such state evenly count as one. The plane waves reach 430 eV, with the PAW files O_GW, Ti_sv and W_sv. The undoped host's Fermi surface for that many carriers comes from fine k-meshes of its primitive cell, in the same method, at 0 K, and gives the rigid bands' values. The unfolded band's shift and slope at 4 pairs of k-points then give the values with the dopant, and those with the same carriers in a uniform background in its place. Those points lie away from the array's Bragg planes, on HSE06's surface for the nearest of 0.5, 1, 2 or 3 carriers in the cell. An ordered array also slows an orbital just by mixing in the host's states that it folds nearby, as a random alloy wouldn't. So the slope is divided by that which the same mixture of up to 14 of the nearest would have in the rigid bands. The Fermi level and the edges keep the array's repulsion between those states, except among nearly level ones, whose mean is taken. The optical mass is ne²/ε₀ωp², with ωp unscreened, so a measured plasma edge lies lower by about √ε∞. It has no enhancement by phonons. None of these functionals has the carriers' dynamical screening, which narrows a real doped crystal's gap, and only the hybrid has part of their exchange. The array folds host states near the conduction edge onto each other, and the dopant's self-consistent potential mixes them. The scattering potential is the root-mean-square matrix element between those that first become nearly level, about 0.12 eV from the edge and 0.66 Å⁻¹ apart, times the cell's volume. Where a second band is nearly level at the same wavevector, the mean includes the element with it too, which may be zero by symmetry. In the Born approximation the rate of scattering between them goes as its square. It isn't a mobility, and says nothing of scattering between other states. It's left out where the dopant mixes them strongly with further levels. Levels are from the doped cell's valence edge, and their ranges are over the k-points that were run. The dopant's own are the states with over a quarter of their weight on it, within the energies that were looked at.", "known_error": "The masses missed our check against measured plasma energies: for 10 pairs of host and dopant, HSE06's median error was 32%, and the meta-GGAs' 19 to 34%. In HSE06, Mo in In₂O₃ got no mass, and counts as a miss. P in Ge was within 1%, Sn in In₂O₃ about 10% too light, C in GaAs 45% too heavy, and Nb in SrTiO₃ 65% too light. Two labs' masses for Al in ZnO themselves differ by a factor of 1.8. The rise of the absorption edge, or of the Fermi level over the valence edge, missed our check: for 10 donors in oxides and GaN, HSE06's was always above the measured one, by a median of 0.24 eV, or 82%, and the meta-GGAs' by 0.23 to 0.29 eV. It had the right order in 39 of the 41 pairs of one lab's samples that differ by over 0.05 eV. The gap's narrowing by carriers missed our check: for Si in β-Ga₂O₃ and Zn in GaAs, HSE06 gave only about 12% of that inferred from measurements, and the meta-GGAs about 5%. In our tests on F in ZnO and Al in Si, a cutoff of 620 eV with finer grids moved the meta-GGAs' change of gap, Fermi level and mass by at most 1%. For Al in 54 atoms of Si, a finer k-mesh moved HSE06's by 3%, 1% and under 1%. The array's shape matters. For 147 dopants in two shapes of cell, scaled to one concentration, r²SCAN's change of gap differed by a median of 0.012 eV (28% of it), and for one in ten by over 0.04 eV, or more than its own size. Between two shapes of cell, for 120 donors and acceptors in r²SCAN, the dopant's effect on the Fermi level differed by a median of 0.006 eV (2% of its depth), and for one in ten by over 0.04 eV (9%). Its effect on the mass differed by under 4% of the mass for nine in ten.", "r²SCAN, a meta-GGA": {"k_mesh": "4×4×4, shifted off Γ", "spin": "It was started with a moment, and lost it.", "outcome": "Each dopant gives 2 free electrons to the host's conduction band, or 1.8×10²¹ cm⁻³.", "undoped_gap_eV": 2.548, "gap_change_eV": 0.071, "conduction_edge": {"shift_eV": -0.016, "weight_kept_percent": 95, "on_the_dopant_percent": 6.2}, "valence_edge": {"shift_eV": -0.087, "weight_kept_percent": 98, "on_the_dopant_percent": 0.1}, "free_electrons": {"with_the_dopant": {"fermi_level_above_the_conduction_edge_eV": 0.454, "fermi_level_above_the_valence_edge_eV": 3.073, "optical_mass_in_electron_masses": 1.15, "unscreened_plasma_energy_eV": 1.48}, "undoped_in_a_uniform_background": {"gap_change_eV": 0.085, "fermi_level_above_the_conduction_edge_eV": 0.45, "optical_mass_in_electron_masses": 1.11, "unscreened_plasma_energy_eV": 1.51}, "undoped_with_rigid_bands": {"fermi_level_above_the_conduction_edge_eV": 0.449, "optical_mass_in_electron_masses": 1.11, "optical_mass_by_axis": {"across c": 0.758, "along c": 13.5}, "unscreened_plasma_energy_eV": 1.51, "states_at_the_fermi_level_per_eV_cm3": 8.6e+21}, "rigid_bands'_change_with_spin_orbit_coupling": {"fermi_level's_depth_eV": 0.0, "optical_mass_percent": 0}}, "band_at_the_fermi_surface": {"slope_over_the_undoped_band's": 0.97, "at_each_pair_of_k_points": [0.94, 0.96, 0.95, 1.0], "with_only_the_seven_nearest_put_down_to_the_array": 0.96, "with_the_array's_own_slowing": 0.96, "weight_kept_percent": 95, "on_the_dopant_percent": 9.2, "mostly_in_its_shell": "d", "on_the_replaced_atom_when_undoped_percent": 3.0}, "scattering_potential_for_electrons_eV_ang3": 41.0, "dopant's_own_levels": [{"shell": "d", "lies": "in the conduction band", "mean_eV": 3.38, "range_eV": [3.34, 3.42], "filled_percent": 0, "on_the_dopant_percent": 28}], "energies_looked_at_eV": [-1.1, 4.2], "notes": ["The dopant's effect on the Fermi level's depth is uncertain, as another method's note shows.", "It may also have a state with a moment, as another method does. Their energies weren't compared."]}, "TASK, a meta-GGA made for band gaps": {"k_mesh": "4×4×4, shifted off Γ", "spin": "It was started with a moment, and the array's moments are all parallel. An edge's level is the two spins' mean.", "outcome": "Each dopant gives 2 free electrons to the host's conduction band, or 1.8×10²¹ cm⁻³.", "undoped_gap_eV": 2.99, "gap_change_eV": 0.091, "conduction_edge": {"shift_eV": -0.001, "weight_kept_percent": 91, "on_the_dopant_percent": 6.8, "split_in_the_majority_spin_between": [{"shift_eV": -0.02, "weight_percent": 91}, {"shift_eV": 0.27, "weight_percent": 7}], "minority_spin_over_majority_eV": 0.037}, "valence_edge": {"shift_eV": -0.092, "weight_kept_percent": 98, "on_the_dopant_percent": 0.1, "minority_spin_over_majority_eV": -0.001}, "free_electrons": {"with_the_dopant": {"fermi_level_above_the_conduction_edge_eV": 0.44, "fermi_level_above_the_valence_edge_eV": 3.522, "optical_mass_in_electron_masses": 1.14, "unscreened_plasma_energy_eV": 1.49}, "undoped_in_a_uniform_background": {"gap_change_eV": 0.1, "fermi_level_above_the_conduction_edge_eV": 0.434, "optical_mass_in_electron_masses": 1.12, "unscreened_plasma_energy_eV": 1.5}, "undoped_with_rigid_bands": {"fermi_level_above_the_conduction_edge_eV": 0.431, "optical_mass_in_electron_masses": 1.13, "optical_mass_by_axis": {"across c": 0.773, "along c": 13.2}, "unscreened_plasma_energy_eV": 1.5, "states_at_the_fermi_level_per_eV_cm3": 8.7e+21}}, "band_at_the_fermi_surface": {"slope_over_the_undoped_band's": 0.99, "at_each_pair_of_k_points": [0.99, 0.98, 0.98, 1.0], "with_only_the_seven_nearest_put_down_to_the_array": 0.98, "with_the_array's_own_slowing": 0.97, "weight_kept_percent": 95, "on_the_dopant_percent": 8.3, "mostly_in_its_shell": "d", "on_the_replaced_atom_when_undoped_percent": 3.0}, "scattering_potential_for_electrons_eV_ang3": 44.0, "dopant's_own_levels": [{"shell": "d", "lies": "in the conduction band", "spin": "majority", "mean_eV": 3.82, "range_eV": [3.78, 3.86], "filled_percent": 0, "on_the_dopant_percent": 30}], "energies_looked_at_eV": [-1.1, 4.7], "notes": ["The dopant's effect on the Fermi level's depth is uncertain, as another method's note shows."]}, "LAK, a meta-GGA made for gaps and bonding": {"k_mesh": "4×4×4, shifted off Γ", "spin": "It was started with a moment, and the array's moments are all parallel. An edge's level is the two spins' mean.", "outcome": "Each dopant gives 2 free electrons to the host's conduction band, or 1.8×10²¹ cm⁻³.", "moment_bohr_magnetons": {"in_the_dopant's_sphere": 0.2, "in_its_neighbours'": -0.03}, "undoped_gap_eV": 2.745, "gap_change_eV": 0.058, "conduction_edge": {"shift_eV": -0.026, "weight_kept_percent": 86, "on_the_dopant_percent": 6.8, "split_in_the_majority_spin_between": [{"shift_eV": -0.068, "weight_percent": 86}, {"shift_eV": 0.23, "weight_percent": 12}], "minority_spin_over_majority_eV": 0.084}, "valence_edge": {"shift_eV": -0.084, "weight_kept_percent": 99, "on_the_dopant_percent": 0.1, "minority_spin_over_majority_eV": -0.001}, "free_electrons": {"with_the_dopant": {"fermi_level_above_the_conduction_edge_eV": 0.453, "fermi_level_above_the_valence_edge_eV": 3.257, "optical_mass_in_electron_masses": 1.14, "unscreened_plasma_energy_eV": 1.49}, "undoped_in_a_uniform_background": {"gap_change_eV": 0.083, "fermi_level_above_the_conduction_edge_eV": 0.438, "optical_mass_in_electron_masses": 1.14, "unscreened_plasma_energy_eV": 1.49}, "undoped_with_rigid_bands": {"fermi_level_above_the_conduction_edge_eV": 0.437, "optical_mass_in_electron_masses": 1.14, "optical_mass_by_axis": {"across c": 0.781, "along c": 13.4}, "unscreened_plasma_energy_eV": 1.49, "states_at_the_fermi_level_per_eV_cm3": 8.8e+21}}, "band_at_the_fermi_surface": {"slope_over_the_undoped_band's": 1.0, "at_each_pair_of_k_points": [1.03, 1.0, 1.0], "with_only_the_seven_nearest_put_down_to_the_array": 1.0, "with_the_array's_own_slowing": 0.99, "weight_kept_percent": 96, "on_the_dopant_percent": 5.8, "mostly_in_its_shell": "d", "on_the_replaced_atom_when_undoped_percent": 3.0}, "scattering_potential_for_electrons_eV_ang3": 56.0, "notes": ["At some of the sampled k-points the unfolded band isn't well defined, and the values rest on the others.", "The dopant's effect on the Fermi level's depth is uncertain. Against the uniform background it's +0.02 eV by the sampled k-points, but -0.02 eV by the two cells' own k-meshes, of a depth of 0.45 eV."]}, "no_result": {"HSE06": "It wasn't run in this cell."}}, "run_times": ["PBEsol relaxation of a doped cell in VASP, 6 runs (96 atoms): 788 to 2,778 s each on 16 vCPUs (AMD EPYC, Intel Xeon).", "r²SCAN relaxation of a doped cell in VASP, 10 runs (48 to 96 atoms): 921 to 11,049 s each on 32 vCPUs (AMD EPYC, Intel Xeon).", "PBEsol relaxation of a doped cell in VASP, 6 runs (48 atoms): 271 to 1,015 s each on 8 vCPUs (AMD EPYC).", "r²SCAN stress of the doped cell in VASP, 2 runs (96 atoms): 3,674 to 4,678 s each on 32 vCPUs (AMD EPYC).", "r²SCAN stress of the undoped cell in VASP (96 atoms): 2,787 s on 32 vCPUs (AMD EPYC).", "r²SCAN bands of the doped cell in VASP (96 atoms): 2,687 s on 32 vCPUs (AMD EPYC).", "r²SCAN bands of the undoped cell in VASP (96 atoms): 1,491 s on 32 vCPUs (Intel Xeon).", "r²SCAN bands of the undoped cell with carriers in a uniform background in VASP (96 atoms): 1,374 s on 32 vCPUs (AMD EPYC).", "TASK bands of the doped cell in VASP (96 atoms): 4,307 s on 32 vCPUs (AMD EPYC).", "TASK bands of the undoped cell in VASP (96 atoms): 2,103 s on 32 vCPUs (Intel Xeon).", "TASK bands of the undoped cell with carriers in a uniform background in VASP (96 atoms): 2,451 s on 32 vCPUs (Intel Xeon).", "LAK bands of the doped cell in VASP (96 atoms): 3,073 s on 32 vCPUs (Intel Xeon).", "LAK bands of the undoped cell in VASP (96 atoms): 1,473 s on 32 vCPUs (Intel Xeon).", "LAK bands of the undoped cell with carriers in a uniform background in VASP (96 atoms): 1,494 s on 32 vCPUs (Intel Xeon)."]}